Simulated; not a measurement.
{"formula": "CsAuBr2", "space_group": "R-3m", "property": "spin–orbit splittings at the band edges", "method": {"name": "r²SCAN with spin–orbit coupling", "program": "dft", "known_error": "In our tests on 11 semiconductors with no atom heavier than tellurium, r²SCAN's split-off energies were typically 5% under the measured ones (in Carrier and Wei, arXiv:cond-mat/0403409), while its gaps are usually too narrow, and its spin splittings have had only one test against measurement (Sakano et al., arXiv:1205.3005)."}, "notes": ["The bands, and so the gap, were made self-consistent with spin–orbit coupling, with no atom moved.", "The crystal has an inversion, which with time reversal keeps every level twofold, so no band's spins are split.", "Coordinates of k are in the reciprocal axes of the conventional cell.", "The remaining notes are on the crystal's structure and ground state.", "In our tests on compounds of Rh, Ir, Pd, Pt or Au with oxygen or a halogen, the gap in r²SCAN+rVV10 was typically 30 to 50% narrower than HSE06's, which may itself be too wide.", "With spin–orbit coupling a gap in r²SCAN+rVV10 is usually too narrow, so it needn't be nearer the real one than the gap without."], "values": {"r²SCAN_gap_without_the_coupling_eV": 3.68, "r²SCAN_gap_with_the_coupling_eV": 3.37, "valence_top_at": "zone-boundary point k = (0, 0, 1.5)", "conduction_bottom_at": "Γ", "valence_spin_splitting_meV": 0, "valence_spin_splitting_coefficient_α_eV_Å": 0, "conduction_spin_splitting_meV": 0, "conduction_spin_splitting_coefficient_α_eV_Å": 0}, "structure": {"cell": {"a": 5.903, "c": 21.562}, "sites": [["Cs", "3a", 0, 0, 0], ["Au", "3b", 0, 0, 0.5], ["Br", "6c", 0, 0, 0.3891]], "relaxed_in": "r²SCAN+rVV10", "starting_structure": "a calculated one from the Alexandria database"}, "ground_state": {"method": "r²SCAN+rVV10", "program": "dft", "energy_above_hull_meV_per_atom": 195, "magnetic_order": "none"}, "notes_on_the_results": {"notes": ["Without the coupling, neither edge is a threefold level that lies clear of the other bands, so no split-off energy is given."]}, "run_times": {"this_property": ["r²SCAN single point, 2 runs (4 atoms): 7 s (50 k-points) and 7 s (196 k-points) on 4 vCPUs (Intel Xeon).", "r²SCAN single point with band energies, 2 runs (4 atoms, 50 k-points): 7 s (bands at 24 k-points) and 8 s (bands at 48 k-points) on 4 vCPUs (Intel Xeon).", "r²SCAN+SOC single point with band energies (4 atoms, 50 k-points, with a search for the band edges over many further k-points): 5 s on 16 vCPUs (AMD EPYC).", "Together these used 3.3 vCPU-minutes."]}}